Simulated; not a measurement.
{"formula": "La2InAlO6", "space_group": "P2_1/c", "property": "elastic stiffness", "method": {"name": "r²SCAN, from the stresses under strains of about 1% with the atoms relaxed, at 0 K", "program": "dft", "known_error": "In our tests of r²SCAN on semiconductors and insulators without moments, the bulk modulus was typically 6% from the measured one (167 crystals), and the shear modulus 4%, mostly too high (57)."}, "notes": ["The constants are the independent ones, in Voigt's notation, with x along a and y in the plane of a and b.", "The first three moduli are a polycrystal's, as Hill's means of Reuss's and Voigt's bounds, and they give the sound speeds and the Debye temperature. The hydrostatic bulk modulus is a single crystal's, in the limit of zero pressure. The minimum conductivity is Cahill's estimate of what vibrations alone would carry in the same solid fully disordered, at high temperature, and isn't the crystal's.", "An elastically stable crystal can still have unstable vibrations.", "The remaining notes are on the crystal's structure and ground state.", "The gap in r²SCAN is typically 20 to 30% too narrow, by our tests."], "structure": {"cell": {"a": 5.592, "b": 5.634, "c": 9.676, "beta": 124.88}, "sites": [["La", "4e", 0.2594, 0.0341, 0.7505], ["In", "2a", 0, 0, 0], ["Al", "2d", 0.5, 0, 0.5], ["O", "4e", 0.1815, 0.0205, 0.2649], ["O", "4e", 0.2727, 0.7001, 0.0436], ["O", "4e", 0.3483, 0.2266, 0.0463]], "relaxed_in": "r²SCAN", "starting_structure": "a calculated one from the Alexandria database"}, "values": {"bulk_modulus_GPa": 173, "shear_modulus_GPa": 82.0, "young_modulus_GPa": 212, "poisson_ratio": 0.3, "elastically_stable": true, "elastic_constants_GPa": {"C11": 303, "C12": 126, "C13": 133, "C22": 249, "C23": 112, "C33": 273, "C44": 97.1, "C55": 88.7, "C66": 77.9, "C15": 0.7, "C25": 11.3, "C35": -14.1, "C46": 9.4}, "density_g_per_cm3": 6.85, "hydrostatic_bulk_modulus_GPa": 172, "bulk_modulus_bounds_GPa": [172, 174], "shear_modulus_bounds_GPa": [80.8, 83.1], "universal_anisotropy_index": 0.15, "bulk_over_shear_modulus": 2.11, "young_moduli_along_x_y_z_GPa": [213, 179, 195], "linear_compressibilities_along_x_y_z_per_TPa": [1.43, 2.39, 1.99], "longitudinal_sound_speed_km_per_s": 6.42, "transverse_sound_speed_km_per_s": 3.46, "mean_sound_speed_km_per_s": 3.86, "debye_temperature_K": 495, "minimum_lattice_thermal_conductivity_W_per_m_K": 1.4}, "ground_state": {"method": "r²SCAN", "program": "dft", "energy_above_hull_meV_per_atom": 37, "magnetic_order": "none"}, "run_times": {"this_property": ["r²SCAN relaxation in a fixed cell for the elastic constants, 9 runs (20 atoms, 72 k-points): from 9 s to 19 s (both of those: 4 steps) on 16 vCPUs (AMD EPYC), summing to 2.4 min."]}}